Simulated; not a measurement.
{"formula": "La2Mg4RuAg", "space_group": "Amm2", "property": "optical response and colour of a metal", "method": {"name": "r²SCAN", "program": "dft", "known_error": "In our tests on 21 metals, its reflectance near 633 nm missed the measured one by 4 percentage points in the median, but by 19 to 28 in copper, TiN and AuAl₂, and in an earlier test by 38 in VN."}, "notes": ["The spectrum is that of independent particles, without local fields or spin–orbit coupling. The free electrons' damping isn't calculated, but taken as 0.1 eV. The transitions between bands are smeared by 0.1 eV, and their lifetimes, which would smooth peaks and dips, are left out.", "A reflectance is a flat surface's at normal incidence, and the colour is that of its mirror reflection in daylight. They and ε are means over polarisations. The film is free-standing and has that mean ε, and the sunlight is AM1.5G. The sphere is far smaller than the wavelength, and a value for a range is a mean over photon energy.", "r²SCAN misplaces the f levels of La, so the transitions from or to them are unreliable.", "The lowest plasmon is taken as the first energy at which ε₁ rises through zero with an ε₂ under 2, or under 5 if that zero is sharp. The strongest peak of energy loss can lie far higher. Over 8 eV ε₁ often grazes zero, so the plasmon can be many eV wide, and another zero could have counted. Its energy hasn't been tested against measurement."], "structure": {"cell": {"a": 8.094, "b": 4.603, "c": 10.481}, "sites": [["La", "2a", 0, 0, 0], ["La", "2b", 0.5, 0, 0.1015], ["Mg", "4c", 0.1895, 0, 0.6965], ["Mg", "4c", 0.2926, 0, 0.3832], ["Ru", "2a", 0, 0, 0.2259], ["Ag", "2b", 0.5, 0, 0.8148]], "relaxed_in": "r²SCAN", "starting_structure": "a calculated one from the Open Quantum Materials Database"}, "values": {"unscreened_plasma_energy_of_free_electrons_eV": 3.07, "least_unscreened_plasma_energy_over_polarisations_eV": 2.16, "polarisation_of_plasmon_and_onset": "along b", "lowest_plasmon_eV": 10.61, "interband_onset_eV": null, "reflectance_percent": {"450 nm": 54, "550 nm": 57, "633 nm": 60, "650 nm": 60}, "permittivity_at_633_nm": {"ε1": -5.2, "ε2": 18}, "interband_ε2": {"0.5 eV": 75, "0.75 eV": 45, "1 eV": 30, "1.25 eV": 25, "1.5 eV": 23, "2 eV": 17, "3 eV": 9.4, "5 eV": 4.4}, "plasmonic_quality_−ε1/ε2_at_633_nm": 0.29, "colour_CIELAB": {"L*": 80, "a*": 1, "b*": 3, "C*": 3}, "sunlight_absorbed_by_an_opaque_piece_percent": 40, "daylight_through_a_10_nm_film_percent": 28, "width_of_hyperbolic_range_eV": 0.0, "absorption_of_a_small_sphere_in_water_um2_per_um3": {"400 to 700 nm": 22, "700 to 1350 nm": 5.8}, "mean_interband_ε2_from_800_to_2500_nm": 37}, "ground_state": {"method": "r²SCAN", "program": "dft", "energy_above_hull_meV_per_atom": 9, "magnetic_order": "none"}, "notes_on_the_results": {"notes": ["The free electrons' plasma energy is 3.07 eV (3.0 along a, 3.8 along b and 2.2 along c). The plasmon is given for light polarised along b, where the crystal conducts best. With the transitions between bands, the lowest plasmon lies at 10.61 eV, where that polarisation's ε₁ rises through zero and ε₂, with the free electrons' part, is 0.74.", "For light polarised along b, the ε₂ of the transitions between bands is already over 1 at 0.3 eV, the lowest energy that is looked at, so no onset is given. A clear window, in which it stays under 1 just above the plasmon, is looked for only where the plasmon lies under 5 eV.", "At 633 nm, by axis, ε is −3.1 + 14i along a, −11 + 14i along b and −1.5 + 26i along c. Depending on the polarisation, it reflects 52% along a, 67% along b and 59% along c, a contrast of 15 points.", "The absorption of a small sphere of it in water has no strong, clear peak between 0.5 and 5 eV, but rises to 99 μm² per μm³ by 5 eV. The sphere's plasmon needs ε₁ near −3.5 and a small ε₂.", "From 1.13 eV to 1.83 eV, ε₁ is negative for one polarisation and positive for another, and that is the widest of several such stretches. But to count as hyperbolic it has to be larger in size than ε₂ in both, and no such range is 0.05 eV wide. Within that stretch it comes nearest at 1.28 eV, where ε is −8.0 + 21i along a, −12 + 29i along b and 6.8 + 26i along c."]}, "run_times": {"this_property": ["r²SCAN single point with independent-particle optics (8 atoms, 400 k-points, 84 empty bands, k·p interpolation between the k-points): 40 min on 4 vCPUs (AMD EPYC)."]}}